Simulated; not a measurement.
{"formula": "Ba3SbN", "space_group": "P6_3/mmc", "property": "shifts of the vibrations at Γ with pressure", "method": {"name": "harmonic modes at Γ, from force constants by displacements in r²SCAN+rVV10, in cells with 2% less and more volume, with the shape and atoms relaxed", "program": "The DFT code, with our own scripts for the modes and their slopes", "known_error": "In our tests on 14 insulators without moments, half of 62 measured slopes, all under 10 cm⁻¹ per GPa, were met within 0.4, and nine in ten within 1.1."}, "notes": ["A Grüneisen parameter is −d ln ν/d ln V, and a slope is that times the frequency over the bulk modulus, both at zero pressure and 0 K.", "Under 50 cm⁻¹ neither a Grüneisen parameter nor a slope counts as a value, since a small error in the forces can change them much.", "In our tests, two codes' Grüneisen parameters differed by up to 0.15 for lines above 170 cm⁻¹, and mostly by up to 0.4 for those from 90 to 150, and none under 90 was compared. For a line near 90 cm⁻¹ that pressure softens fast, they were −5.9 and −4.4.", "Polar modes are taken at their transverse frequencies.", "The values leave out spin–orbit coupling.", "The remaining notes are on the crystal's structure and ground state.", "Without spin–orbit coupling, a narrow gap in r²SCAN+rVV10 of a compound of Sb, Te, Hg or Tl can be too wide as well as too narrow."], "caution": "The crystal's structure or ground state is in some doubt; see the notes after the results.", "values": {"highest_mode_slope_cm-1_per_GPa": 8.3, "highest_mode_gruneisen_parameter": 0.57, "least_gruneisen_parameter_of_modes_from_50_cm-1": 0.44, "modes": [{"frequency_cm-1": 34, "symmetry": "A2g", "allowed_in": "neither Raman nor infrared", "gruneisen_parameter": null, "slope_cm-1_per_GPa": null, "kinetic_energy_and_motion": "Ba 100%"}, {"frequency_cm-1": 49, "symmetry": "E1g", "allowed_in": "Raman", "gruneisen_parameter": null, "slope_cm-1_per_GPa": null, "kinetic_energy_and_motion": "Ba 100%"}, {"frequency_cm-1": 52, "symmetry": "B1u", "allowed_in": "neither Raman nor infrared", "gruneisen_parameter": 1.4, "slope_cm-1_per_GPa": 2.3, "kinetic_energy_and_motion": "Ba 100%"}, {"frequency_cm-1": 57, "symmetry": "E2g", "allowed_in": "Raman", "gruneisen_parameter": 0.7, "slope_cm-1_per_GPa": 1.3, "kinetic_energy_and_motion": "Ba 71%, Sb 29%"}, {"frequency_cm-1": 58, "symmetry": "A2u", "allowed_in": "infrared", "gruneisen_parameter": 3.6, "slope_cm-1_per_GPa": 6.6, "kinetic_energy_and_motion": "Sb 77%, Ba 23%"}, {"frequency_cm-1": 67, "symmetry": "B1g", "allowed_in": "neither Raman nor infrared", "gruneisen_parameter": 2.1, "slope_cm-1_per_GPa": 4.6, "kinetic_energy_and_motion": "Sb 100%"}, {"frequency_cm-1": 73, "symmetry": "E1u", "allowed_in": "infrared", "gruneisen_parameter": 2.0, "slope_cm-1_per_GPa": 4.7, "kinetic_energy_and_motion": "Sb 71%, Ba 29%"}, {"frequency_cm-1": 84, "symmetry": "E2u", "allowed_in": "neither Raman nor infrared", "gruneisen_parameter": 0.8, "slope_cm-1_per_GPa": 2.2, "kinetic_energy_and_motion": "Ba 100%"}, {"frequency_cm-1": 86, "symmetry": "E2g", "allowed_in": "Raman", "gruneisen_parameter": 1.7, "slope_cm-1_per_GPa": 4.7, "kinetic_energy_and_motion": "Sb 71%, Ba 29%"}, {"frequency_cm-1": 99, "symmetry": "E1u", "allowed_in": "infrared", "gruneisen_parameter": 1.1, "slope_cm-1_per_GPa": 3.7, "kinetic_energy_and_motion": "Ba 93%"}, {"frequency_cm-1": 104, "symmetry": "E2g", "allowed_in": "Raman", "gruneisen_parameter": 1.0, "slope_cm-1_per_GPa": 3.5, "kinetic_energy_and_motion": "Ba 99%"}, {"frequency_cm-1": 128, "symmetry": "B2u", "allowed_in": "neither Raman nor infrared", "gruneisen_parameter": 0.5, "slope_cm-1_per_GPa": 2.1, "kinetic_energy_and_motion": "Ba 100%"}, {"frequency_cm-1": 129, "symmetry": "B1g", "allowed_in": "neither Raman nor infrared", "gruneisen_parameter": 0.6, "slope_cm-1_per_GPa": 2.4, "kinetic_energy_and_motion": "Ba 100%"}, {"frequency_cm-1": 156, "symmetry": "A1g", "allowed_in": "Raman", "gruneisen_parameter": 0.7, "slope_cm-1_per_GPa": 3.4, "kinetic_energy_and_motion": "Ba 100%"}, {"frequency_cm-1": 199, "symmetry": "A2u", "allowed_in": "infrared", "gruneisen_parameter": 0.82, "slope_cm-1_per_GPa": 5.2, "kinetic_energy_and_motion": "N 97%; stretches Ba–N"}, {"frequency_cm-1": 220, "symmetry": "E2u", "allowed_in": "neither Raman nor infrared", "gruneisen_parameter": 0.64, "slope_cm-1_per_GPa": 4.5, "kinetic_energy_and_motion": "N 100%; stretches Ba–N"}, {"frequency_cm-1": 336, "symmetry": "E1u", "allowed_in": "infrared", "gruneisen_parameter": 0.44, "slope_cm-1_per_GPa": 4.8, "kinetic_energy_and_motion": "N 97%; stretches Ba–N"}, {"frequency_cm-1": 453, "symmetry": "B2u", "allowed_in": "neither Raman nor infrared", "gruneisen_parameter": 0.57, "slope_cm-1_per_GPa": 8.3, "kinetic_energy_and_motion": "N 100%; stretches Ba–N"}], "bulk_modulus_GPa": 31, "percent_change_of_axes_for_1_percent_of_volume": {"a": 0.35, "c": 0.29}}, "structure": {"cell": {"a": 7.529, "c": 6.627}, "sites": [["Ba", "6h", 0.8396, 0.6792, 0.25], ["Sb", "2c", "1/3", "2/3", 0.25], ["N", "2a", 0, 0, 0]], "relaxed_in": "r²SCAN+rVV10", "starting_structure": "a calculated one from the Materials Project"}, "ground_state": {"method": "r²SCAN+rVV10", "program": "dft", "energy_above_hull_meV_per_atom": 0, "magnetic_order": "none"}, "notes_on_the_results": {"notes": ["A separate calculation of its harmonic spectrum, by frozen waves, found no imaginary mode at its own wavevectors.", "The remaining notes are on the crystal's structure and ground state.", "Learned potentials relaxed some other structures of this formula and put them higher, and DFT didn't calculate them, so one may still be lower."]}, "run_times": {"this_property": ["r²SCAN+rVV10 relaxation in a fixed cell, 5 runs (10 atoms, 150 k-points): from 6 s (1 step) to 9 s (2 steps) on 16 vCPUs (AMD EPYC), summing to 39 s.", "r²SCAN+rVV10 finite-difference Γ-point phonons with their ground state, 4 runs (10 atoms): from 43 s (80 k-points) to 2.4 min (392 k-points) on 16 vCPUs, summing to 6.3 min.", "Together these used 1.8 vCPU-hours."]}}